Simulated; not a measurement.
{"step": "CH3CH2CH2* → CH3CHCH2* + H*", "face": "RhAl(110)", "about": "Part of a network of reactions for the thermal atomic layer deposition of RhAl on itself. The slab was cut from the crystal at rev-vdW-DF2's lattice (a = 2.990 Å), and is 6.4 Å thick, with its lowest 50% of atoms held and Al and Rh outermost. In rev-vdW-DF2 it had the lowest surface energy of 8 endings of 5 low-index faces that aren't polar, each in its smallest cell, at chemical potentials midway between those of the film's equilibria with its two neighbouring solids. In rev-vdW-DF2's tests of this slab with Cl, CO and an adatom, a finer k-mesh than the energies' moved an energy of adsorption by up to 0.04 eV (2.3%), a wider cell (where the site was the same) by 0.009 eV (0.5%), and more held layers by 0.06 eV (3.7%), where the percentages are of those energies' mean size.", "method": "Plane-wave PAW DFT in our DFT code. rev-vdW-DF2 made the structures and vibrations, from starts that learned potentials proposed, and r²SCAN+rVV10, optB88-vdW and RPBE are single points on those structures. optB88-vdW is close kin to rev-vdW-DF2, so their agreement shows little, and RPBE has no dispersion, so it binds large fragments too weakly. A star marks what is adsorbed. Each fragment is alone in its cell on a clean face, where a film that grows is crowded and rough. Energies are electronic, with no zero-point energy unless they say so. The slab is Al32Rh32, with its lowest 32 atoms held, in a cell of 1.01 nm² by 25 Å, with a dipole correction. Its k-mesh is 2×2 shifted for structures and 3×3 for energies, which are extrapolated from a Gaussian smearing of 0.2 eV. Each energy had a search for lower electronic states. rev-vdW-DF2's also tested for a magnet, and the other methods have spin only where it found one. Wavenumbers are with the slab held still, so by the reduced mass the stretch of a bond to one of its atoms is too low, by up to about half where that atom is much the lighter. Reactants and products are each at their lowest found, and apart, from runs that aren't among those timed here. Atoms count as bonded within 1.22 times the sum of their covalent radii plus 0.1 Å, and hollows of different stacking aren't told apart.", "search": "The learned potential PET-MAD began 18 scans and 40 guesses with the bonds half made, and refined the lowest, which it also tried at 24 other places. Another learned potential climbed from 32 copies of the lowest tops. DFT tried 4 of the lowest paths, and a lower one may exist. Moves between sites and conformers are taken to be faster than the step. One calculator jumped between all these structures, which is the likely cause of any warning on its trajectory's energy.", "known_errors": ["Against 15 barriers of small molecules on Ru, Rh, Ir and NiAl, derived from measurements (three are those of functionals that match molecular beams, one of them RPBE), the mean absolute error was 0.41 eV (46% of the mean size) in rev-vdW-DF2, 0.50 (55%) in r²SCAN+rVV10, 0.35 (39%) in optB88-vdW and 0.16 (18%) in RPBE. On average rev-vdW-DF2 put the 7 from the gas 0.56 eV (77%) too low, the 5 splittings on the surface 0.29 eV (31%) too low and the 3 recombinations 0.28 eV (22%) too high. In rev-vdW-DF2, 29 differences between them of over 0.2 eV (0.87 on average) were 58% off, and 86% had the right sign. So rev-vdW-DF2 missed our pass mark (0.2 eV and 25%, with differences under 50% off and 85% right in sign). RPBE met it. Trends between faces are barely tested. No measured case had a halogen, a precursor or a large ligand, or was on Mo or a silicide.", "A random 162 steps were searched again on PET-MAD alone, about three times as hard and from another seed. In rev-vdW-DF2 its top was over 0.1 eV lower (about 14% of a typical barrier) in 24, and that much higher in 11. Only 10 of the lower ones were converged saddles that lead to the products, and those were at most 0.5 eV lower.", "As a test of the program alone, VASP made r²SCAN+rVV10 single points on the same structures for 1099 steps of smaller fragments without spin. Its barriers differed from our DFT code's by a mean 0.004 eV (0.6% of their mean size), and by at most 0.03."], "outcome": "The top is a saddle that was converged on DFT's forces, with a negative curvature along its mode. DFT relaxations from its two sides gave the structures before and after it. Those could stop at 0.05 eV/Å, so either may be a shelf and no true minimum.", "top_above_the_reactants_eV": {"rev-vdW-DF2": 0.5, "r²SCAN+rVV10": 0.46, "optB88-vdW": 0.6, "RPBE": 0.56, "range": "0.14 eV, 26% of their mean size (0.14 eV without RPBE)"}, "reaction_energy_eV": {"rev-vdW-DF2": -0.43, "r²SCAN+rVV10": -0.52, "optB88-vdW": -0.34, "RPBE": -0.31, "range": "0.21 eV, 53% of their mean size (0.18 eV without RPBE)", "signs": "agree"}, "rates": {"about": "By transition-state theory, at kT/h over the highest in free energy of the top and the two sides, with no tunnelling, diffusion or count of equivalent paths. Where two fragments meet, a constant is per site, and is to be multiplied by both coverages. The adsorbate's atoms vibrate harmonically on a rigid slab, with imaginary modes and those under 50 cm⁻¹ raised to that, which understates the entropy of what is loosely bound.", "°C": [200, 300, 400], "forward": {"rev-vdW-DF2_zero_point_change_to_the_top_eV": -0.11, "rev-vdW-DF2_prefactor_over_the_top_at_300_°C_per_s": "3.5e+12", "log10_rate_constant_per_s": {"rev-vdW-DF2": [8.3, 9.1, 9.6], "r²SCAN+rVV10": [8.7, 9.4, 9.9], "optB88-vdW": [7.2, 8.2, 8.9], "RPBE": [7.6, 8.5, 9.2], "range": [1.5, 1.2, 1.0], "range_without_RPBE": [1.5, 1.2, 1.0]}}, "backward": {"rev-vdW-DF2_zero_point_change_to_the_top_eV": 0.01, "rev-vdW-DF2_prefactor_over_the_top_at_300_°C_per_s": "4.4e+12", "log10_rate_constant_per_s": {"rev-vdW-DF2": [2.6, 4.4, 5.6], "r²SCAN+rVV10": [2.0, 3.9, 5.2], "optB88-vdW": [2.5, 4.3, 5.6], "RPBE": [3.2, 4.9, 6.0], "range": [1.2, 1.0, 0.8], "range_without_RPBE": [0.6, 0.5, 0.4]}}}, "in_rev-vdW-DF2": {"apart": {"CH3CH2CH2*": "C to 1 Rh", "CH3CHCH2*": "C to 1 Rh (×2)", "H*": "H to 1 Al and 2 Rh"}, "along_the_path": {"before": {"eV_against_the_top_on_the_structures_mesh": -0.36, "parting_C4–H5_Å": 1.12, "bonded": "C to 1 Al and 1 Rh"}, "top": {"eV_against_the_top_on_the_structures_mesh": 0.0, "parting_C4–H5_Å": 1.35, "bonded": "C to 1 Rh (×2); H to 1 Rh"}, "after": {"eV_against_the_top_on_the_structures_mesh": -0.51, "parting_C4–H5_Å": 2.35, "bonded": "C to 1 Rh (×2); H to 1 Al and 2 Rh"}}, "at_the_top": {"bonds_to_the_slab_Å": {"C1–Rh(s)": [2.2], "C4–Rh(s)": [2.32], "H5–Rh(s)": [1.76]}, "own_bonds_Å": {"C1–C4": 1.47, "C4–H5": 1.35, "C4–C7": 1.52}, "bader_charge_e": -0.12, "bader_charges_e": {"C1": -0.19, "C4": -0.05, "C7": 0.03}, "work_function_eV": {"clean": 5.05, "with_it": 4.22}, "d_band_centre_of_the_bonded_atoms_when_clean_eV": -1.61, "largest_move_of_a_slab_atom_Å": 0.32, "wavenumbers_cm-1": "294i 61 83 114 217 255 329 401 541 623 740 886 950 1001 1016 1113 1152 1204 1310 1362 1413 1426 1437 1533 2935 2958 2976 3005 3013 3043", "structure_Å": "C1 0.00 0.00 2.06; H2 0.97 0.42 2.33; H3 -0.82 0.69 2.30; C4 -0.22 -1.40 2.42; H5 -0.44 -2.24 1.38; H6 -1.23 -1.59 2.81; C7 0.86 -2.11 3.21; H8 1.86 -1.89 2.81; H9 0.73 -3.21 3.20; H10 0.82 -1.77 4.26; Rh(s) -0.04 -1.06 0.13"}}, "run_times": ["a search for a fragment's poses with the learned potential PET-MAD (74 atoms): 347 s on 16 vCPUs (AMD EPYC).", "a search for a step's saddles with the learned potential PET-MAD (74 atoms): 1,102 s on 16 vCPUs (AMD EPYC).", "rev-vdW-DF2 search for a saddle and its ends in our DFT code, with the learned potential PET-MAD choosing the steps, 2 runs (74 atoms): 1,301 to 5,772 s each on 16 vCPUs (Intel Xeon).", "rev-vdW-DF2 relaxation of a slab in our DFT code (64 atoms): 21 s on 16 vCPUs (AMD EPYC).", "rev-vdW-DF2 single point on a slab in our DFT code, with a search for lower electronic states, 3 runs (64 to 74 atoms): 12 to 216 s each on 16 vCPUs (AMD EPYC).", "r²SCAN+rVV10 single point on a slab in our DFT code, with a search for lower electronic states, 2 runs (64 to 74 atoms): 72 to 176 s each on 16 vCPUs (AMD EPYC, Intel Xeon).", "optB88-vdW single point on a slab in our DFT code, with a search for lower electronic states, 2 runs (64 to 74 atoms): 21 to 30 s each on 16 vCPUs (AMD EPYC).", "RPBE single point on a slab in our DFT code, with a search for lower electronic states, 2 runs (64 to 74 atoms): 18 to 23 s each on 16 vCPUs (AMD EPYC).", "searches for saddles and their ends with a learned potential, and not DFT (74 atoms): 14 s on one shared H100.", "rev-vdW-DF2 force constants of an adsorbate by finite differences in our DFT code, 2 runs (74 atoms): 225 to 2,116 s each on 16 vCPUs (AMD EPYC, Intel Xeon)."]}